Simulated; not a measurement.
{"formula": "Ca4NiO6", "space_group": "R-3c", "property": "point defect", "of": {"defect": "O vacancy"}, "method": {"name": "r²SCAN supercell at one k-point, searched from several starting structures in PBEsol, corrected for its size, and set against HSE06's band edges", "program": "VASP 6.6.1, with our DFT code for the band edges and the permittivity, our DFT code for the search for higher spins, and pydefect 0.10.1 for the correction", "known_error": "Seven anion vacancies' levels were 0.6 eV from measured ones on average; formation energies were 0.5 eV off for Schottky and Frenkel pairs, nearly all in halides, and a like calculation of neutral oxygen vacancies was 0.8 eV off."}, "notes": ["Charges from +2 to 0 were calculated, in a supercell of 88 atoms whose images lie 11.1 Å apart. There, at one mean-value k-point, away from Γ, VASP relaxed six defect structures with PBEsol, and then, with r²SCAN, the best at each charge that the defect held. A relaxation stops, often at its first step in the second functional, once it is predicted to gain under 4 meV more in the first or 8 meV in the second, and that gain is counted. One that runs out of steps may have up to 50 meV left. The size correction (after Kumagai and Oba) uses a static permittivity of 15.2 to 16.2 by axis.", "The remaining notes are on the crystal's structure and ground state.", "The gap in r²SCAN is typically 20 to 30% too narrow, by our tests."], "caution": "Some of these results are doubtful; see the notes after them.", "structure": {"cell": {"a": 9.093, "c": 11.075}, "sites": [["Ca", "6a", 0, 0, 0.25], ["Ca", "18e", 0.3714, 0, 0.25], ["Ni", "6b", 0, 0, 0], ["O", "36f", 0.0296, 0.1846, 0.4006]], "relaxed_in": "r²SCAN", "starting_structure": "a guess, made by putting other elements into another crystal's structure, and relaxing or resizing it with learned potentials"}, "values": {"host_band_gap_eV": 3.04, "stable_charges": null, "transition_levels": [{"charges": "+2/+1", "above_valence_band_eV": null, "below_conduction_band_eV": null}, {"charges": "+1/0", "above_valence_band_eV": 1.8, "below_conduction_band_eV": 1.24}], "formation_energy_with_fermi_level_at_valence_band_top_eV": {"+2": null, "+1": 0.09, "0": 1.89}, "formation_energy_with_fermi_level_in_mid_gap_eV": 1.61, "growth_for_these_energies": {"chemical_potentials_from_elements_at_0_K_eV": {"O": -0.75}, "in_equilibrium_with": ["solid CaO from the Materials Project", "solid Ca₃Ni₂O₆ (structure by analogy)"]}, "unpaired_electrons": {"+2": 0, "+1": 1, "0": 2}, "capture_of_a_carrier": {"charge_before": 0, "captures": "hole", "zero_phonon_line_eV": 1.8, "relaxation_energy_eV": 0.85, "mean_phonon_energy_meV": 33, "huang_rhys_factor": 25.5, "classical_barrier_to_nonradiative_capture_eV": 0.27, "emission_peak_if_radiative_eV": 0.95, "emission_width_at_300_K_eV": 0.53}}, "ground_state": {"method": "r²SCAN", "program": "our DFT code", "energy_above_hull_meV_per_atom": 0, "magnetic_order": "none"}, "notes_on_the_results": {"notes": ["Aligned by the mean electrostatic potential, HSE06's valence-band top lies 0.81 eV below r²SCAN's, and its conduction-band bottom 0.51 eV above r²SCAN's, whose gap is 1.72 eV with the supercell's settings. Unless it is said below, a deep level stays put while those edges move, so its depth changes by that edge's shift.", "At a charge of +2, its nearest Ni (at first 1.91 Å away) moves about 0.1 Å outwards, and its nearest Ca (at first 2.28 Å away) moves about 0.05 Å outwards. At a charge of +1, with one unpaired electron and 72% of the atoms' spin on one Ni, its nearest Ni (at first 1.91 Å away) moves about 0.05 Å outwards, and its nearest Ca (at first 2.28 Å away) moves about 0.05 Å outwards. At a charge of 0, with two unpaired electrons and 73% of the atoms' spin on two Ni, one O atom nearby moves 1.2 Å, to lie between two empty sites, and then has 5 Ca at 2.20 to 2.67 Å.", "By these energies the crystal can't form from O₂ at 1000 K and 1 bar (−1.10 eV for O), so the growth that needs the least of that gas is taken, whether or not it is the best.", "Where a closed shell's last filled and first empty orbitals lay close in energy and were at least partly localised, our DFT code relaxed it in r²SCAN both without spin and as a triplet. For the charge of 0, where they lay 0.58 eV apart, the triplet was then relaxed in VASP too, and there it lies 0.41 eV lower than the closed shell, and so takes its place. No state with opposed spins and no net moment was sought.", "At a charge of 0 the defect can capture a hole from the valence-band top, which frees 1.80 eV. The atoms then move, and give 0.85 eV to phonons, so the emission peaks at 0.95 eV. Of that relaxation, 0.18 eV is the correction for the cell's size, mostly for the ions' polarisation beyond it. The motion and its forces are only those within the cell. By the forces that set off that motion, the phonons' mean energy is 33 meV, and so the Huang–Rhys factor is 25. That makes the band 0.40 eV wide at half its height in the cold, and 0.53 eV at 300 K. The two states' parabolas cross 0.27 eV up, which is the classical barrier to capture without light. Any error in HSE06's gap passes into these energies. Stiff modes rule the phonons' mean energy, so the Huang–Rhys factor is a lower bound. The hole is taken from its band's edge, though by this method it first traps itself in this crystal, by perhaps 0.27 eV, which would lower the zero-phonon line by as much. In our tests in GaN, this method's emission peaks were 0.15 to 0.9 eV too low.", "No run was made at a negative charge, since the search stops where PBEsol shows no level of the defect's own for more electrons, so such a state isn't ruled out.", "This method gives each carrier all of its band edge's move from r²SCAN to HSE06, or none of it, though a carrier may really take a part. Carriers that several atoms near the defect share are given none, which may leave the calculated state too low at a charge of +2. So the energy at a charge of +2 turns on that, and isn't settled. That leaves the list of stable charges and the level (+2/+1) unsettled.", "These numbers aren't settled, and are only for information. The charges that came out stable are +2, +1 and 0. With the Fermi level at the valence-band top, the formation energy came out at −0.81 eV at a charge of +2. Counted from the valence-band top, the runs put the level (+2/+1) at 0.90 eV.", "Each charge's spin was chosen at a k-point that splits degenerate levels, and in PBEsol unless another came close there or a triplet was run as above, so a higher one may be the true one. Only the nearest neighbours are listed, so longer bonds may be left out. The host's Ni may turn high-spin beside a defect, which wasn't sought, so lower states may have been missed. In such a compound of Ni, HSE06's gap may be too wide as well as too narrow, and the levels' depths err with it. The edges' error also passes into the formation energies of charged states, and of those with a shallow or localised carrier."]}, "run_times": {"this_property": ["Our DFT code, r²SCAN single point (22 atoms, 32 k-points): 10 s on 4 vCPUs (Intel Xeon).", "Our DFT code, HSE06 single point (22 atoms, 32 k-points): 48 s on 16 vCPUs (Intel Xeon).", "Our DFT code, r²SCAN single point with band energies (22 atoms, 108 k-points, bands at 4 k-points): 24 s on 4 vCPUs (Intel Xeon).", "Our DFT code, r²SCAN DFPT Γ-point phonons, permittivity and Born charges with their ground state (22 atoms, 54 k-points, further k-points of its own for the field's response): 97 s on 16 vCPUs (Intel Xeon).", "pydefect, finite-size charge corrections, 8 runs: 2 to 4 s each on 4 vCPUs, summing to 22 s.", "Our DFT code, r²SCAN relaxation of a supercell's atoms, to compare its spins, 2 runs (87 atoms, 1 k-point): 87 s (2 steps) and 20 min (spin-polarised, 13 steps) on 4 vCPUs (Intel Xeon).", "Its runs, timed or not, include those on the perfect crystal, and any on an element, but not those behind its hull of competing phases."]}}